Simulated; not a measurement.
{"formula": "TaMnIrAl", "space_group": "F-43m", "property": "Raman spectrum", "method": {"name": "harmonic modes at Γ, from force constants, Born charges and Raman tensors by perturbation theory in r²SCAN, with Placzek's formula for a powder's areas at 532 nm and 300 K, off resonance", "program": "The DFT code, with our own scripts for the modes, their symmetries and their areas", "known_error": "In our tests on 40 insulators, half of 110 measured Raman lines were met within 1.4%, and nine in ten within 7%."}, "notes": ["Strongest means of largest area. Widths aren't calculated, and a narrow line may stand taller.", "The values leave out spin–orbit coupling.", "The remaining notes are on the crystal's structure and ground state.", "In an intermetallic compound, boride, carbide or silicide of a transition metal, the gap in r²SCAN can be too wide as well as too narrow."], "caution": "Some of these results are doubtful; see the notes after them.", "structure": {"cell": {"a": 6.078}, "sites": [["Ta", "4a", 0, 0, 0], ["Mn", "4c", 0.25, 0.25, 0.25], ["Ir", "4d", 0.75, 0.75, 0.75], ["Al", "4b", 0.5, 0.5, 0.5]], "relaxed_in": "r²SCAN", "starting_structure": "a calculated one from the Open Quantum Materials Database"}, "values": {"lines_allowed_by_symmetry": 3, "strongest_line_cm-1": null, "strongest_line_percent_of_area": null, "strongest_line_efficiency_1e-9_per_cm_per_sr": null, "total_efficiency_1e-9_per_cm_per_sr": null, "lines": [{"frequency_cm-1": 174, "symmetry": "T2", "area_percent_of_strongest": null, "kinetic_energy_and_motion": "Ta 57%, Ir 39%"}, {"frequency_cm-1": 258, "symmetry": "T2", "area_percent_of_strongest": null, "kinetic_energy_and_motion": "Mn 73%, Ir 18%"}, {"frequency_cm-1": 319, "symmetry": "T2", "area_percent_of_strongest": null, "kinetic_energy_and_motion": "Al 87%"}], "optical_modes_by_where_symmetry_allows_them": {"Raman and infrared": "3T2"}, "mean_electronic_permittivity": 24.05}, "ground_state": {"method": "r²SCAN", "program": "dft", "energy_above_hull_meV_per_atom": 0, "magnetic_order": "none"}, "notes_on_the_results": {"notes": ["In r²SCAN the crystal has almost no gap, so any laser would be in resonance.", "In r²SCAN the least direct gap is only 0.67 eV, under our limit of 0.7 eV, below which a response of third order depends strongly on the gap, and may not be converged. So the lines' areas are unsettled, and nothing that rests on them counts as a value.", "By the unsettled areas, the line of largest area, at 174 cm⁻¹ and of symmetry T2, has an efficiency of 883 × 10⁻⁹ per cm and steradian, and 85% of the area of all the transverse lines. Together, they have 1036 × 10⁻⁹ per cm and steradian.", "With a least direct gap of only 0.67 eV in r²SCAN, the Raman strengths are rough, and in our test a gap of 1.2 eV gave ZnO the wrong strongest line. They grow fast as a gap narrows, so any error in the gap shows in them, and a laser of 2.33 eV that is near the real gap, or above it, gives other strengths, by resonance.", "Polar modes are given at their transverse frequencies, with only the Raman area that is scattered within about 15 cm⁻¹ of those. Their longitudinal and oblique waves scatter at other frequencies, up to 362 cm⁻¹, and are left out of the lines, the total and the shares.", "A separate calculation of its harmonic spectrum, by frozen waves, found no imaginary mode at its own wavevectors."]}, "run_times": {"this_property": ["r²SCAN DFPT Γ-point phonons, permittivity and Born charges with their ground state (4 atoms, 9×9×9 k-mesh, further k-points of its own for the field's response): 27 s on 4 vCPUs (AMD EPYC).", "r²SCAN DFPT Raman tensors and χ⁽²⁾ with their ground state (4 atoms, 6×6×6 k-mesh, 13×13×13 k-mesh for the density and further k-points of its own for the field's response): 31 s on 16 vCPUs (AMD EPYC).", "Together these used 10 vCPU-minutes."]}}